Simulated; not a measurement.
{"formula": "K2Co(SeO3)2", "space_group": "C2/m", "property": "band gap", "method": {"name": "HSE06, without phonons or spin–orbit coupling", "program": "dft", "known_error": "In our tests on 44 magnetic insulators of 3d metals, HSE06 missed the measured gap, mostly an edge of absorption, by 0.7 eV on average, and was usually too wide."}, "notes": ["Whether the gap is direct is judged in the zone of the magnetic cell, which is twice as large as the crystal's primitive cell and folds its bands.", "Excitations within a partly filled d shell can absorb light far below this gap.", "The remaining notes are on the crystal's structure and ground state.", "r²SCAN+U can choose the wrong magnetic order, or give one to a crystal that really has none."], "structure": {"cell": {"a": 9.587, "b": 5.515, "c": 6.942, "beta": 117.13}, "sites": [["K", "4i", 0.1939, 0, 0.5824], ["Co", "2a", 0, 0, 0], ["Se", "4i", 0.3696, 0, 0.107], ["O", "4i", 0.2496, 0, 0.2266], ["O", "8j", 0.0104, 0.2579, 0.7785]], "relaxed_in": "r²SCAN+U (U = 2.3 eV on Co)", "starting_structure": "a calculated one from the Materials Project"}, "values": {"band_gap_eV": 4.86, "gap_type": "direct", "least_direct_gap_eV": 4.86, "sizes_of_the_largest_moments_within_atomic_spheres_μB": {"Co": 2.66}}, "ground_state": {"method": "r²SCAN+U", "program": "dft", "energy_above_hull_meV_per_atom": 0, "band_gap_eV": 3.75, "magnetic_order": "antiferromagnetic"}, "notes_on_the_results": {"notes": ["The remaining notes are on the crystal's structure and ground state.", "The crystal's structure is within 0.1 Å of space group R-3m."]}, "run_times": {"this_property": ["HSE06 single point with band energies (22 atoms, 18 k-points, bands at 7 k-points, spin-polarised): 86 s on 16 vCPUs (AMD EPYC)."]}}